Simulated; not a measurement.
{"formula": "NaCaZnScSi4O12", "space_group": "C2", "property": "relaxed structure and formation energy", "method": {"name": "r²SCAN", "program": "dft", "known_error": "On oxides and halides in our tests, it missed measured formation enthalpies by 0.07 eV per atom and volumes by 1% on average. Its competing phases and elements may have used any of our builds. Put on one zero, their energies agreed within 0.13 meV per atom in nine of ten, but about one magnetic run in fifty ended in another state."}, "notes": ["A learned potential took the relaxation's first steps, and DFT finished it. No distortion of lower symmetry was looked for, except any that an order of spins or orbitals brings, so the crystal may be unstable against one.", "The hull is built from a list of measured and predicted phases of these elements, in the same method. Most of those were relaxed by a learned potential and then loosely by DFT, which in a few left the potential's cell as it was.", "In our tests the cohesive energies of 22 transition metals missed by 0.4 eV per atom on average, and a compound carries its elements' errors in proportion.", "A label such as Si1 counts that element's sites, in the structure's order.", "The relaxed crystal is itself among the listed phases, one from the Materials Project.", "The gap in r²SCAN is typically 20 to 30% too narrow, by our tests."], "structure": {"cell": {"a": 9.832, "b": 8.977, "c": 5.295, "beta": 106.19}, "sites": [["Na", "2a", 0, -0.0004, 0], ["Ca", "2b", 0, 0.3959, 0.5], ["Zn", "2a", 0, 0.5994, 0], ["Sc", "2b", 0, 0.7975, 0.5], ["Si", "4c", 0.2111, 0.1075, 0.511], ["Si", "4c", 0.2112, 0.2887, 0.0131], ["O", "4c", 0.1176, 0.6108, 0.4011], ["O", "4c", 0.1183, 0.7808, 0.8939], ["O", "4c", 0.1379, 0.4462, 0.9278], ["O", "4c", 0.1411, 0.9477, 0.4368], ["O", "4c", 0.149, 0.2151, 0.2473], ["O", "4c", 0.1505, 0.1859, 0.7408]], "relaxed_in": "r²SCAN", "before_relaxation": {"source": "a calculated one from the Materials Project", "space_group": "C2", "cell": {"a": 9.961, "b": 9.106, "c": 5.353, "beta": 106.43}, "sites": [["Na", "2a", 0, 0, 0], ["Ca", "2b", 0, 0.3978, 0.5], ["Zn", "2a", 0, 0.5985, 0], ["Sc", "2b", 0, 0.8002, 0.5], ["Si", "4c", 0.2117, 0.1076, 0.5127], ["Si", "4c", 0.212, 0.2877, 0.0145], ["O", "4c", 0.1175, 0.6114, 0.4007], ["O", "4c", 0.1181, 0.7808, 0.8923], ["O", "4c", 0.1377, 0.4441, 0.928], ["O", "4c", 0.1403, 0.9491, 0.4393], ["O", "4c", 0.1499, 0.2136, 0.2471], ["O", "4c", 0.1506, 0.1866, 0.7403]]}}, "values": {"formation_energy_eV_per_atom": -3.018, "energy_above_hull_meV_per_atom": 4, "cohesive_energy_eV_per_atom": 6.09, "band_gap_eV": 5.44, "gap_is_direct": false, "least_direct_gap_eV": 5.67, "density_g_per_cm3": 3.54, "volume_Å3_per_atom": 11.22, "magnetic_order": "none", "dimensions_of_bonding": 3, "is_polar": true, "nearest_neighbours_Å": {"Si–O": 1.59, "Sc–O": 2.03, "Zn–O": 2.04, "Ca–O": 2.34, "Na–O": 2.39}, "neighbours": {"Na": "8 O at 2.39 to 2.83 Å", "Ca": "8 O at 2.34 to 2.77 Å", "Zn": "6 O (2 at 2.04, 2 at 2.12 and 2 at 2.16 Å) [ZnO₆ octahedron, angles 82 to 95°]", "Sc": "6 O (2 at 2.03, 2 at 2.09 and 2 at 2.18 Å) [ScO₆ octahedron, angles 80 to 97°]", "Si1 and Si2": "4 O at 1.59 to 1.68 Å [SiO₄ tetrahedron, angles 103 to 118°]", "O1": "1 Si at 1.62 Å, 1 Zn at 2.12 Å, 1 Sc at 2.18 Å and 1 Ca at 2.38 Å", "O2": "1 Si at 1.61 Å, 1 Sc at 2.09 Å, 1 Zn at 2.16 Å and 1 Na at 2.43 Å", "O3": "1 Si at 1.59 Å, 1 Zn at 2.04 Å (Si–O–Zn 145°) and 1 Ca at 2.34 Å", "O4": "1 Si at 1.59 Å, 1 Sc at 2.03 Å (Si–O–Sc 146°) and 1 Na at 2.39 Å", "O5 and O6": "2 Si at 1.65 to 1.68 Å (137 to 139° apart), 1 Na at 2.56 to 2.83 Å and 1 Ca at 2.51 to 2.77 Å"}, "shortest_distances_of_other_pairs_Å": {"Na–Si": 3.07, "Ca–Si": 3.08, "Si–Si": 3.1, "Zn–Sc": 3.19, "Na–Sc": 3.21, "Ca–Zn": 3.22, "Sc–Si": 3.26, "Zn–Si": 3.27, "Na–Zn": 3.59, "Ca–Sc": 3.6}, "lowest_mixture_of_other_formulas": [{"formula": "NaScSi2O6", "space_group": "C2/c", "share_of_atoms": 0.5, "formation_energy_eV_per_atom": -3.161, "structure_is_from": "the Materials Project"}, {"formula": "CaSiO3", "space_group": "P-1", "share_of_atoms": 0.25, "formation_energy_eV_per_atom": -3.277, "structure_is_from": "the Materials Project"}, {"formula": "Zn2SiO4", "space_group": "R-3", "share_of_atoms": 0.175, "formation_energy_eV_per_atom": -2.263, "structure_is_from": "the Materials Project"}, {"formula": "SiO2", "space_group": "P3_221", "share_of_atoms": 0.075, "formation_energy_eV_per_atom": -3.021, "structure_is_from": "the Materials Project"}], "energy_above_that_mixture_meV_per_atom": 4}, "notes_on_the_results": {"notes": ["Through its 8 O, Na shares edges with 2 Ca, 1 Zn, 2 Sc and 4 Si, and corners with 4 Si. Through its 8 O, Ca shares edges with 2 Na, 2 Zn, 1 Sc and 4 Si, and corners with 4 Si. Through its 6 O, Zn shares edges with 1 Na, 2 Ca and 2 Sc, and corners with 6 Si. Through its 6 O, Sc shares edges with 2 Na, 1 Ca and 2 Zn, and corners with 6 Si. Through its 4 O, Si1 shares edges with 1 Na and 1 Ca, and corners with 1 Na, 1 Ca, 1 Zn, 2 Sc and 2 Si (Si–O–Si 137 to 139°). Through its 4 O, Si2 shares edges with 1 Na and 1 Ca, and corners with 1 Na, 1 Ca, 2 Zn, 1 Sc and 2 Si (Si–O–Si 137 to 139°).", "The formation energy is relative to bcc Na, fcc Ca, hcp Zn, hcp Sc (ferromagnetic in r²SCAN, unlike the real metal; the moments lower that metal by about 40 meV per Sc atom), diamond Si and O₂ molecules.", "Another structure of this formula, one from the Materials Project in space group P2/c, is level with the crystal, and has nearly the same volume.", "No moments survive from a start with parallel spins.", "The band gap is indirect, from a point near k = (0, 0.67, 0) to Γ. The least direct gap lies at Γ. Here k is in the reciprocal axes of the conventional cell."]}, "run_times": {"relaxation_and_ground_state": ["The learned potential PET-MAD, first guess at the structure, which DFT may not use (20 atoms): 19 s on 4 vCPUs (AMD EPYC).", "r²SCAN single point (20 atoms, 45 k-points, spin-polarised): 17 s on 4 vCPUs (AMD EPYC).", "r²SCAN single point (20 atoms, 168 k-points): 6 s on 16 vCPUs (AMD EPYC).", "r²SCAN relaxation (20 atoms, 45 k-points, 5 steps): 14 s on 16 vCPUs (Intel Xeon).", "r²SCAN single point with band energies (20 atoms, 45 k-points, bands at 106 k-points): 9 s on 16 vCPUs (AMD EPYC).", "r²SCAN single point with band energies (20 atoms, 45 k-points, bands at 15 k-points): 10 s on 4 vCPUs (AMD EPYC).", "Together these used 11 vCPU-minutes."]}}